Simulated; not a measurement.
{"formula": "PdRhTe", "space_group": "Pnma", "property": "band gap", "method": {"name": "HSE06, without phonons or spin–orbit coupling", "program": "dft", "known_error": "In our tests HSE06 closed several narrow gaps, of up to 0.3 eV, and an optical one of 0.75 eV. A zero can also be false where the real crystal has a lower symmetry."}, "notes": ["The calculation keeps the crystal's symmetry, so it could miss a gap that needs orbitals or charges to order, or atoms to pair."], "structure": {"cell": {"a": 8.92, "b": 3.934, "c": 6.236}, "sites": [["Pd", "4c", 0.0717, 0.25, 0.153], ["Rh", "4c", 0.3796, 0.25, 0.9831], ["Te", "4c", 0.1443, 0.25, 0.743]], "relaxed_in": "r²SCAN", "starting_structure": "a calculated one from the Alexandria database"}, "values": {"band_gap_eV": 0.0, "band_gap_with_spin_orbit_eV": null}, "ground_state": {"method": "r²SCAN", "program": "dft", "energy_above_hull_meV_per_atom": 20, "band_gap_eV": 0.0, "band_gap_with_spin_orbit_eV": 0.0, "magnetic_order": "none"}, "notes_on_the_results": {"notes": ["HSE06 with spin–orbit coupling wasn't run, since so plain a metal would have no gap with it either."]}, "run_times": {"this_property": ["HSE06 single point with band energies (12 atoms, 105 k-points, bands at 10 k-points): 45 s on 16 vCPUs (AMD EPYC).", "HSE06 single point (12 atoms, 105 k-points): 34 s on 16 vCPUs (AMD EPYC).", "Together these used 21 vCPU-minutes."]}}